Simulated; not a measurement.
{"material": "amorphous Co₇₁Ta₂₀Hf₉", "nominal_atomic_percent": {"Co": 71.0, "Hf": 9.0, "Ta": 20.0}, "how_its_cells_were_made": "The learned potential PET-OMat-S 1.0 cooled 4 melts of about 100 atoms (starting temperature 2000 to 2200 K) at 17 to 47 K/ps, with its pressure corrected to DFT's, to 45% of their starting temperature, and then to 300 K in a few ps. VASP, in r²SCAN at one k-point, with collinear spin from a ferromagnetic start, then relaxed each glass's atoms and volume at 0 K. So fast a quench leaves more disorder than a real glass has, and the composition may really crystallise or unmix.", "cell": "Number 4 of 4. One cell's values scatter about the glass's.", "atoms_in_the_cell": {"Co": 72, "Hf": 9, "Ta": 20}, "structure": {"method": "A learned potential's quench, relaxed in r²SCAN by VASP.", "cubic_cell_side_angstrom": 10.96, "positions_angstrom": {"Co": [[8.25, 1.1, 0.94], [5.33, 1.23, 4.14], [6.61, 1.71, 10.17], [2.28, 2.72, 9.25], [1.66, 6.67, 1.34], [0.69, 1.41, 4.23], [0.85, 3.8, 4.66], [10.0, 5.09, 5.54], [2.81, 6.66, 3.99], [10.11, 2.37, 6.11], [2.43, 0.53, 7.75], [0.5, 10.25, 8.72], [4.2, 8.57, 4.73], [9.07, 2.52, 10.13], [9.18, 0.07, 7.15], [3.62, 2.96, 7.45], [10.56, 0.38, 10.86], [10.15, 0.99, 2.45], [7.82, 8.26, 10.52], [7.87, 8.75, 8.06], [3.57, 6.79, 6.24], [5.11, 3.09, 5.59], [4.27, 7.24, 8.38], [0.61, 2.51, 0.09], [3.77, 10.14, 0.46], [10.86, 6.08, 7.68], [6.31, 5.61, 2.06], [6.51, 10.59, 7.39], [0.44, 8.45, 2.01], [5.46, 7.44, 3.32], [7.21, 4.46, 5.63], [9.23, 6.73, 9.16], [9.34, 4.77, 10.55], [5.38, 8.12, 1.1], [3.0, 9.57, 9.16], [1.95, 0.54, 10.18], [4.63, 3.37, 9.9], [5.94, 2.39, 7.89], [9.88, 7.06, 0.72], [8.59, 6.77, 6.7], [6.9, 6.61, 8.7], [2.98, 4.42, 5.71], [5.0, 10.06, 2.82], [2.32, 4.82, 2.79], [9.65, 3.04, 1.35], [10.58, 7.64, 5.55], [10.05, 8.66, 7.53], [7.55, 6.02, 10.94], [3.2, 7.37, 10.54], [0.34, 4.29, 9.46], [4.55, 0.98, 6.44], [8.13, 1.92, 8.15], [0.86, 2.98, 2.4], [0.82, 3.94, 7.07], [4.59, 3.96, 1.63], [6.68, 10.14, 0.88], [1.96, 8.59, 5.45], [6.31, 3.2, 3.42], [8.86, 5.35, 2.02], [9.44, 0.58, 4.69], [4.0, 6.28, 1.78], [9.38, 7.97, 3.26], [1.36, 6.07, 5.82], [7.1, 8.99, 3.47], [1.91, 2.05, 6.07], [5.88, 10.19, 5.15], [6.99, 4.02, 9.46], [2.98, 2.17, 0.58], [10.02, 8.79, 9.88], [7.58, 7.58, 1.75], [0.67, 6.52, 10.05], [0.13, 4.88, 1.14]], "Hf": [[8.31, 10.77, 9.62], [9.14, 3.28, 3.83], [5.57, 8.99, 9.57], [1.66, 0.38, 1.86], [6.14, 7.62, 6.26], [8.84, 4.32, 7.75], [5.17, 1.29, 1.37], [10.89, 1.78, 8.47], [3.26, 2.65, 3.6]], "Ta": [[3.04, 10.82, 4.57], [7.5, 0.45, 3.19], [4.98, 5.26, 4.31], [1.56, 7.95, 7.91], [0.07, 6.14, 3.39], [1.29, 9.03, 10.86], [8.55, 9.34, 5.41], [5.47, 4.88, 7.46], [0.53, 10.63, 6.33], [7.14, 3.53, 0.91], [4.43, 0.88, 9.26], [2.67, 5.26, 8.38], [5.15, 5.75, 10.43], [2.53, 4.59, 0.21], [7.37, 1.64, 5.83], [2.96, 8.62, 2.41], [9.33, 9.7, 1.4], [3.94, 9.54, 7.01], [0.24, 9.65, 3.89], [7.94, 6.3, 4.21]]}}, "density": {"method": "The volume that VASP's r²SCAN gave after the learned potential's quench.", "known_error": "Against 31 measured amorphous metals it was 3% high on average, and its root-mean-square error in a change was 9%.", "g_per_cm3": 11.9}}